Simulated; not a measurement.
{"formula": "C6H16N2S4W", "space_group": "P-1", "property": "band gap", "method": {"name": "HSE06, without phonons or spin–orbit coupling, but for the values that name the coupling", "program": "dft", "known_error": ""}, "notes": ["The change that spin–orbit coupling makes to the gap is from HSE06 made self-consistent with it.", "Coordinates of k are in the reciprocal axes of the conventional cell."], "structure": {"cell": {"a": 6.966, "b": 9.64, "c": 10.409, "alpha": 109, "beta": 91.93, "gamma": 106.44}, "sites": [["N", "2i", 0.1682, 0.2582, 0.003], ["N", "2i", 0.3055, 0.6813, 0.4477], ["H", "2i", 0.0903, 0.2799, 0.0864], ["H", "2i", 0.1041, 0.1036, 0.2053], ["H", "2i", 0.1273, 0.3087, 0.9375], ["H", "2i", 0.1493, 0.927, 0.1781], ["H", "2i", 0.1711, 0.6757, 0.3975], ["H", "2i", 0.2167, 0.0881, 0.839], ["H", "2i", 0.2248, 0.9047, 0.9449], ["H", "2i", 0.2299, 0.945, 0.5683], ["H", "2i", 0.3196, 0.3136, 0.039], ["H", "2i", 0.2721, 0.6512, 0.5325], ["H", "2i", 0.3234, 0.878, 0.3194], ["H", "2i", 0.3733, 0.0857, 0.0595], ["H", "2i", 0.3607, 0.598, 0.3848], ["H", "2i", 0.3775, 0.9152, 0.6921], ["H", "2i", 0.4024, 0.1699, 0.4754], ["H", "2i", 0.4723, 0.1954, 0.717], ["W", "2i", 0.2481, 0.542, 0.7779], ["C", "2i", 0.0912, 0.9923, 0.1267], ["C", "2i", 0.1328, 0.0893, 0.9258], ["C", "2i", 0.2177, 0.0159, 0.014], ["C", "2i", 0.3839, 0.9505, 0.6021], ["C", "2i", 0.4541, 0.839, 0.4878], ["C", "2i", 0.4739, 0.8858, 0.3617], ["S", "2i", 0.0409, 0.6449, 0.7079], ["S", "2i", 0.1132, 0.2888, 0.6966], ["S", "2i", 0.3058, 0.6291, 1.0022], ["S", "2i", 0.4686, 0.3883, 0.3035]], "relaxed_in": "r²SCAN+rVV10", "starting_structure": "a measured one from the Crystallography Open Database"}, "values": {"band_gap_eV": 3.16, "gap_type": "direct", "valence_top_at": "zone-boundary point k = (0, 0.5, 0)", "conduction_bottom_at": "zone-boundary point k = (0, 0.5, 0)", "least_direct_gap_eV": 3.16, "band_gap_with_spin_orbit_eV": 3.16, "least_direct_gap_with_spin_orbit_eV": 3.16}, "ground_state": {"method": "r²SCAN+rVV10", "program": "dft", "energy_above_hull_meV_per_atom": 43, "band_gap_eV": 2.54, "band_gap_with_spin_orbit_eV": 2.53, "magnetic_order": "none"}, "run_times": {"this_property": ["HSE06 single point with band energies (58 atoms, 18 k-points, bands at 7 k-points): 44 s on 32 vCPUs (Intel Xeon).", "HSE06 single point (58 atoms, 8 k-points): 18 s on 16 vCPUs (Intel Xeon).", "HSE06+SOC single point (58 atoms, 8 k-points): 2.9 min on 16 vCPUs (Intel Xeon).", "Together these used 75 vCPU-minutes."]}}